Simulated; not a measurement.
{"material": "amorphous Si₆₃Al₃₇ oxynitride with 19% N", "family": "silicate glasses and oxynitrides", "design": {"base": "Al", "second": "Si", "second_percent": 63, "third": null, "third_percent": 0, "fourth": null, "fourth_percent": 0, "nitrogen": 19}, "nominal_atomic_percent": {"Al": 13.92, "N": 11.85, "O": 50.52, "Si": 23.71}, "method": "One cell of this glass, which learned potentials quenched from the melt and DFT then relaxed. One cell's values scatter about the glass's. Springs kept the hot anions from pairing. So fast a quench leaves more disorder than a real glass has, and the composition may really crystallise or unmix. VASP then calculated the cells in r²SCAN+rVV10 at one k-point, without spin. A cell counts as relaxed if no force is over 0.15 eV/Å. A learned potential proposes how the ions follow a strain or a field, and directions in which it slides are pinned. That can leave one cell's modulus a fifth too high. The moduli are Voigt's averages, an upper bound. Neighbours are counted within 1.32 times the cation's usual distance to its three nearest anions, and their means are over the cations. The mean bond length averages each kind of bond's median. The formation energy is from the elements' crystals and molecules, whose runs had their own cutoff and k-meshes, with no correction. The electrons' responses are plain r²SCAN's. The spectrum is of independent electrons on a finer mesh, with the empty bands raised by HSE06's shift. Tauc's line is fitted where α is 30,000 to 200,000 per cm, and no gap is given where it ends well below the cells' lowest transitions. The index is at 633 nm, from ε∞ in a finite field, with that spectrum's dispersion.", "check_against_measurements": {"summary": "Against measurements on dense films and bulk glasses of oxides and oxynitrides, this method's mean error, and its root-mean-square error in a change, were: density 1% low and 5% (45 cases); Young's modulus 18% low and 21% (29 cases); index 1% high and 3% (34 cases); dielectric constant κ 3% low and 37% (76 cases); Tauc gap 13% low and 23% (31 cases, and 1 with no value). Over amorphous materials of all sorts, they were 1% high and 2% for 50 bond lengths, and 1% high and 13% for 53 coordination numbers. No formation energy or thermal conductivity was compared.", "properties": {"density": {"bar": "met", "least_change_taken_as_resolved": "12%"}, "Young's modulus": {"bar": "missed, with an error in a change of 21% (23% among films), against a bar of 11% and 64% for predicting no change", "least_change_taken_as_resolved": "26%"}, "refractive index": {"bar": "missed, with an error in a change of 4.1% among films, against a bar of 3.5% and 19% for predicting no change", "least_change_taken_as_resolved": "7%"}, "dielectric constant κ": {"bar": "missed, with an error in a change of 37% (45% among films), against a bar of 15% and 90% for predicting no change", "least_change_taken_as_resolved": "45%"}, "Tauc gap": {"bar": "missed, with an error in a change of 23%, against a bar of 9% and 39% for predicting no change", "least_change_taken_as_resolved": "26%"}, "mean bond length": {"bar": "missed, with an error in a change of 2.7% among films, against a bar of 2% and 22% for predicting no change", "least_change_taken_as_resolved": "4%"}, "mean coordination number": {"bar": "missed, with an error in a change of 13% (15% among films), against a bar of 10% and 69% for predicting no change", "least_change_taken_as_resolved": "17%"}}}, "atoms_in_the_cell": {"Al": 14, "N": 12, "O": 51, "Si": 24}, "density_g_per_cm3": 2.639, "youngs_modulus_gpa": 118.625, "mean_coordination": 4.105, "mean_bond_length_angstrom": 1.709, "formation_energy_ev_per_atom": -2.615, "static_dielectric_constant": 5.778, "refractive_index": 1.631, "tauc_gap_ev": 5.694, "bulk_modulus_gpa": 70.514, "shear_modulus_gpa": 48.632, "electronic_dielectric_constant": 2.62, "hse06_gap_between_levels_at_gamma_ev": 4.52, "failures": [], "structure_from_the_learned_potential": {"cubic_cell_side_angstrom": 10.9, "positions_angstrom": {"Al": [[5.824, 0.887, 8.084], [8.121, 9.353, 2.146], [8.375, 1.632, 3.627], [10.378, 10.83, 2.326], [8.909, 0.974, 9.275], [6.141, 4.075, 8.75], [6.846, 6.23, 2.33], [3.968, 1.943, 10.362], [0.826, 9.46, 4.886], [2.917, 3.324, 2.711], [7.767, 10.822, 6.289], [7.08, 7.426, 4.525], [9.363, 5.123, 6.004], [9.432, 6.303, 3.475]], "N": [[10.075, 2.309, 9.691], [1.062, 9.119, 8.619], [8.553, 6.685, 5.353], [2.053, 2.089, 10.612], [5.963, 2.81, 7.339], [1.262, 1.302, 7.995], [5.745, 10.814, 6.371], [7.768, 7.709, 2.83], [1.215, 3.749, 8.447], [4.96, 0.844, 0.704], [7.354, 1.42, 5.146], [7.885, 1.085, 7.713]], "O": [[5.376, 5.638, 8.591], [1.259, 6.403, 9.125], [3.494, 7.621, 9.156], [2.031, 7.248, 6.888], [5.894, 6.138, 3.815], [4.692, 2.178, 5.045], [10.285, 4.887, 4.432], [2.893, 1.439, 2.301], [10.085, 10.552, 8.736], [8.168, 5.09, 2.807], [3.177, 3.099, 6.829], [0.105, 1.363, 1.611], [8.454, 3.682, 6.312], [5.074, 4.728, 5.856], [6.86, 9.865, 1.103], [4.442, 5.998, 0.117], [10.509, 5.483, 7.192], [1.277, 3.498, 3.138], [4.07, 8.642, 6.806], [5.29, 0.352, 3.459], [3.875, 4.401, 3.617], [0.397, 10.451, 6.225], [6.314, 4.76, 1.317], [2.447, 8.953, 4.819], [1.402, 8.119, 1.523], [8.783, 3.764, 0.673], [7.797, 3.892, 9.184], [8.5, 9.417, 5.69], [1.719, 10.524, 0.771], [3.552, 9.773, 2.334], [0.81, 3.02, 5.711], [3.729, 3.645, 1.208], [6.036, 7.74, 9.993], [5.917, 8.539, 5.029], [6.601, 8.632, 7.581], [9.914, 2.31, 3.944], [8.419, 8.958, 9.508], [7.342, 2.526, 2.552], [10.605, 8.125, 4.876], [9.747, 8.065, 7.569], [4.361, 1.245, 8.862], [8.742, 10.898, 3.0], [10.13, 5.019, 9.767], [3.617, 6.693, 4.896], [0.898, 10.132, 3.193], [7.693, 1.043, 10.576], [10.439, 7.923, 10.4], [5.134, 3.483, 10.143], [9.858, 9.29, 1.537], [6.148, 10.329, 9.452], [10.259, 6.678, 1.986]], "Si": [[4.558, 5.479, 4.525], [9.409, 8.086, 5.987], [4.659, 3.23, 6.292], [10.717, 7.897, 1.08], [0.148, 3.404, 4.262], [1.609, 2.774, 7.099], [4.273, 0.35, 2.169], [1.596, 1.226, 1.048], [9.189, 3.736, 10.0], [0.686, 10.607, 7.813], [0.865, 2.336, 9.369], [3.037, 7.868, 5.809], [4.786, 6.759, 9.586], [5.533, 9.12, 6.447], [7.739, 3.857, 1.827], [1.988, 7.684, 8.469], [1.992, 9.521, 2.015], [0.337, 5.197, 8.582], [6.422, 0.143, 0.11], [4.842, 4.495, 0.495], [7.543, 2.444, 6.655], [10.109, 8.8, 9.024], [6.875, 8.843, 9.171], [5.682, 0.917, 4.923]]}}, "structure_relaxed_by_dft": {"cubic_cell_side_angstrom": 10.861, "positions_angstrom": {"Al": [[5.799, 0.86, 8.064], [8.1, 9.342, 2.167], [8.312, 1.665, 3.613], [10.345, 10.81, 2.327], [8.905, 0.935, 9.216], [6.14, 3.999, 8.766], [6.873, 6.263, 2.282], [3.952, 1.883, 10.286], [0.811, 9.2, 4.765], [2.87, 3.37, 2.792], [7.692, 10.788, 6.261], [6.962, 7.407, 4.521], [9.285, 5.12, 6.013], [9.419, 6.441, 3.522]], "N": [[10.078, 2.256, 9.661], [1.097, 9.097, 8.641], [8.378, 6.641, 5.426], [2.082, 2.127, 10.582], [5.941, 2.755, 7.358], [1.305, 1.31, 7.897], [5.727, 10.78, 6.356], [7.788, 7.708, 2.888], [1.201, 3.743, 8.397], [4.943, 0.826, 0.685], [7.297, 1.446, 5.133], [7.857, 1.062, 7.688]], "O": [[5.413, 5.565, 8.539], [1.274, 6.384, 9.134], [3.558, 7.579, 8.982], [1.916, 7.244, 6.859], [5.777, 6.174, 3.667], [4.557, 2.075, 5.079], [10.242, 4.951, 4.453], [2.895, 1.469, 2.321], [10.097, 10.52, 8.614], [8.155, 5.127, 2.824], [3.203, 3.304, 6.806], [0.117, 1.373, 1.622], [8.445, 3.653, 6.341], [5.41, 4.497, 5.621], [6.841, 9.792, 1.093], [4.383, 5.947, 0.064], [10.434, 5.482, 7.203], [1.192, 3.509, 3.044], [3.777, 8.936, 6.577], [5.309, 0.353, 3.43], [3.569, 4.524, 3.839], [0.622, 10.223, 6.144], [6.373, 4.81, 1.229], [2.281, 8.349, 4.477], [1.406, 8.105, 1.411], [8.845, 3.703, 0.745], [7.779, 3.804, 9.24], [8.443, 9.388, 5.706], [1.761, 10.529, 0.768], [3.552, 9.742, 2.349], [0.862, 3.047, 5.639], [3.851, 3.702, 1.422], [6.043, 7.669, 9.996], [5.816, 8.549, 4.992], [6.302, 8.503, 7.568], [9.827, 2.374, 3.956], [8.353, 8.97, 9.295], [7.263, 2.57, 2.556], [10.379, 7.997, 4.712], [9.8, 8.029, 7.49], [4.3, 1.199, 8.779], [8.707, 0.028, 3.001], [10.112, 4.976, 9.777], [3.979, 6.57, 5.46], [0.901, 10.058, 3.17], [7.692, 0.997, 10.527], [10.318, 7.911, 10.326], [5.086, 3.43, 10.143], [9.823, 9.287, 1.514], [6.093, 10.28, 9.413], [10.217, 6.683, 1.972]], "Si": [[4.618, 5.429, 4.569], [9.281, 8.015, 5.97], [4.689, 3.196, 6.263], [10.665, 7.883, 1.035], [0.12, 3.463, 4.23], [1.65, 2.823, 7.038], [4.264, 0.364, 2.161], [1.613, 1.268, 1.065], [9.197, 3.672, 10.021], [0.784, 10.542, 7.738], [0.897, 2.318, 9.312], [2.973, 7.754, 5.776], [4.801, 6.696, 9.513], [5.353, 9.127, 6.393], [7.754, 3.888, 1.848], [1.988, 7.658, 8.448], [2.001, 9.477, 1.982], [0.331, 5.189, 8.574], [6.407, 0.12, 0.11], [4.851, 4.482, 0.517], [7.52, 2.427, 6.658], [10.088, 8.793, 8.937], [6.789, 8.79, 9.097], [5.645, 0.905, 4.91]]}}, "run_times": ["melt and quench on the learned potential PET-MAD-S 1.6 (with VASP's single points, to correct its pressure), 6 runs (101 atoms): 2,786 to 7,246 s each on 4 vCPUs (AMD EPYC, Intel Xeon).", "r²SCAN+rVV10 relaxation in VASP, 6 runs (101 atoms): 277 to 835 s each on 16 vCPUs (AMD EPYC, Intel Xeon).", "r²SCAN response to a field in VASP, 4 runs (101 atoms): 467 to 1,334 s each on 16 vCPUs (AMD EPYC, Intel Xeon).", "r²SCAN+rVV10 force constants in VASP, 4 runs (101 atoms): 384 to 692 s each on 16 vCPUs (AMD EPYC, Intel Xeon).", "r²SCAN+rVV10 elastic constants in VASP, 6 runs (101 atoms): 530 to 1,155 s each on 16 vCPUs (AMD EPYC, Intel Xeon).", "HSE06 levels in VASP, 4 runs (101 atoms): 84 to 201 s each on 16 vCPUs (AMD EPYC, Intel Xeon).", "r²SCAN optical spectrum in VASP, 4 runs (101 atoms): 309 to 611 s each on 16 vCPUs (AMD EPYC, Intel Xeon)."]}